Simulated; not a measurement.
{"property": "hyperfine couplings of a paramagnetic defect, as ESR and ENDOR would see them", "host": "crystalline InGaZnO₄, with Ga and Zn ordered in rows", "formula": "InGaZnO4", "defect": "Al on a site of Zn next to a vacancy of Zn", "symbol": "Al_Zn–v_Zn", "charge": 0, "spin_S": "1/2", "method": "Every coupling is calculated by DFT, and not measured, in the plane-wave PAW program VASP 6.6.1 (a patched build), with the tensors as in Szász, Hornos, Marsman and Gali (Phys. Rev. B 88, 075202). Each is under its method's name: the screened hybrid HSE06; DD-PBE0, an unscreened hybrid with a share of 1/ε∞ = 0.247 of exact exchange (with ε∞ from r²SCAN in our DFT code); the meta-GGA r²SCAN; or the GGA PBEsol. With less exact exchange a trapped carrier tends to spread further. The cell has 168 sites, on r²SCAN's lattice from our DFT code, with the Γ point alone, a cutoff of 405 eV and the PAW files Al_GW, Ga_d_GW, In_d, O and Zn_GW. The starting structure and the spin came from an earlier search over sites, shapes and spins, in r²SCAN and HSE06 in our DFT code. HSE06 relaxed it at that spin, aiming at forces under 0.05 eV/Å. Each method was then made self-consistent at that one structure and spin, from HSE06's orbitals. The contact term includes VASP's perturbative term for the core's polarisation at O, which VASP finds with a GGA's potential in every method. It leaves out the frozen core's polarisation at Al, Ga, In and Zn. The calculation is scalar-relativistic, with no spin–orbit coupling, and so has no g shift and no orbital term. It has no vibrations either. Nuclear spins, moments and abundances are from EasySpin's table, after Stone (IAEA INDC(NDS)-0658 and 0650). For Zn the quadrupole moment is from Stone's later table (INDC(NDS)-0833).", "lab_check": "For nuclei other than transition-metal guests' own, the method passed its check against 73 measured couplings of 45 centres: HSE06's median error in a coupling's size was 7%, with 65 within 30%. DD-PBE0's was 7%, r²SCAN's 10% and PBEsol's 19%. HSE06's median error in 16 measured quadrupole couplings' sizes was 8%, and 58 of 71 centres had the point group of their source's model. Signs weren't checked, and many of the measured values were read from abstracts or from others' tables. Another 8 measured centres have no finished calculation.", "known_error": "In tests in HSE06 on a few centres, the largest coupling of the atom with the most spin changed by up to 7% in a cell twice as large (5 centres, in SiC, AlN, Si₃N₄ and HfO₂), by up to 3% with a higher cutoff and finer grids (9 centres), and by under 1% when relaxed further (10). In the first two of those tests, weaker couplings changed by up to 11% and 6%. All of those were at the Γ point. For five more centres in smaller cells of InGaZnO₄, In₂O₃ and ZnO, three of them at a mean-value point, the higher cutoff and finer grids changed none by over 4%. In narrower gaps the spin reaches further, and the errors are larger: for Se⁺ in Si, in PBEsol, 512 sites on a mesh changed the nearest Si's coupling by about 20%, and a weaker one by over a factor of two. Each PAW file was tested on a few small radicals or free ions, against all-electron X2C in PySCF in the same functional, with the coupling's operator by our own code. Each isotope below has VASP's error in a for the worst test with s-like spin, and for the worst with pure p or d spin, whose a comes from polarisation alone, where there was such a test. Those errors are percentages of the all-electron HSE06 value, and a positive one lies on the side away from zero. With p or d spin, much of r²SCAN's and PBEsol's difference from HSE06 in a is this error in the core's treatment, so b and the atoms' spins compare the functionals more fairly. The field gradients weren't tested in that way. Quadrupole couplings of B, Zn, Ga, Ge and In may be somewhat off. Searching 61 defects again, with three times the random moves, found a lower state at 7 of their 183 stable charges (4%).", "definitions": "Couplings are for H = S·A·I, with the state's whole spin S, and include the sign of the isotope's magnetic moment. The isotropic part a is the contact term. The axial part b is half of the dipolar principal value of largest size, so an axial tensor has a + 2b along its axis and a − b across it. At g = 2, 28.0 MHz splits a line by 1 mT. Vzz is the electric field gradient's principal value of largest size, and η is |Vxx − Vyy|/|Vzz|. In the methods other than HSE06, b and Vzz are from the principal values whose axes lie nearest to HSE06's. An atom's spin is the net spin, in electrons, of all the space that is nearer to it than to any other atom, so a vacancy's is shared among its neighbours. The parts by angular momentum are those within its PAW sphere, which misses much of a diffuse orbital and can take in some of a neighbour's. Places are in Å from the defect's middle. They and the axes are in the Cartesian frame of the primitive cell below. A small v is a vacancy.", "notes": ["In the search this charge was never the lowest, at any Fermi level in the gap, so it would be seen only out of equilibrium, as after light or irradiation.", "The quadrupole coupling of Al may be somewhat too small, through its PAW file."], "structure_in_HSE06": {"in_words": "One Al lies on a 5-fold site of Zn, with 5 O at 1.81 to 1.98 Å. A 5-fold site of Zn is empty, 3.17 Å from the Al.", "atoms_as_element_x_y_z_spin": ["Al 0.84 0.48 -1.26 0.00", "O 2.42 -0.39 -1.21 0.00", "O 0.86 2.29 -1.21 0.00", "O -0.76 -0.42 -1.20 0.00", "O 0.79 0.45 -3.19 0.00", "O 1.02 0.59 0.71 0.00", "O -2.60 0.43 0.93 0.84", "O -0.81 -0.43 3.30 0.03", "O -0.89 -2.49 0.77 0.00"]}, "spin_on_all_atoms_by_element": {"HSE06": {"Al": 0.0, "Ga": -0.02, "In": 0.0, "O": 1.01, "Zn": 0.01}, "DD-PBE0": {"Al": 0.0, "Ga": -0.02, "In": 0.0, "O": 1.01, "Zn": 0.01}, "r²SCAN": {"Al": 0.0, "Ga": -0.02, "In": 0.0, "O": 1.0, "Zn": 0.02}, "PBEsol": {"Al": 0.0, "Ga": -0.01, "In": 0.0, "O": 0.98, "Zn": 0.04}}, "isotopes": {"²⁷Al": {"I": "5/2", "γ/2π_MHz/T": 11.103, "Q_barn": 0.1466, "natural_abundance_percent": 100.0, "tests_on_radicals": {"with s-like spin": {"all_electron_a_in_HSE06_MHz": 640, "VASP's_error_percent": {"HSE06": -1, "r²SCAN": -5, "PBEsol": 0}}, "with pure p spin": {"all_electron_a_in_HSE06_MHz": -118, "VASP's_error_percent": {"HSE06": 4, "r²SCAN": 11, "PBEsol": -4}}, "VASP's_error_in_b_in_HSE06_percent": 0}}, "¹⁷O": {"I": "5/2", "γ/2π_MHz/T": -5.774, "Q_barn": -0.0256, "natural_abundance_percent": 0.038, "tests_on_radicals": {"with s-like spin": {"all_electron_a_in_HSE06_MHz": -275, "VASP's_error_percent": {"HSE06": 3, "r²SCAN": 15, "PBEsol": 6}}, "with pure p spin": {"all_electron_a_in_HSE06_MHz": -58.8, "VASP's_error_percent": {"HSE06": 5, "r²SCAN": 69, "PBEsol": 19}}, "VASP's_error_in_b_in_HSE06_percent": 2}}, "⁶⁹Ga": {"I": "3/2", "γ/2π_MHz/T": 10.248, "Q_barn": 0.171, "natural_abundance_percent": 60.108, "tests_on_radicals": {"with s-like spin": {"all_electron_a_in_HSE06_MHz": 1783, "VASP's_error_percent": {"HSE06": -1, "r²SCAN": -3, "PBEsol": 0}}, "with pure p spin": {"all_electron_a_in_HSE06_MHz": -310, "VASP's_error_percent": {"HSE06": 22, "r²SCAN": 31, "PBEsol": 5}}, "VASP's_error_in_b_in_HSE06_percent": -2}}, "⁶⁷Zn": {"I": "5/2", "γ/2π_MHz/T": 2.669, "Q_barn": 0.122, "natural_abundance_percent": 4.1, "tests_on_radicals": {"with s-like spin": {"all_electron_a_in_HSE06_MHz": 577, "VASP's_error_percent": {"HSE06": -2, "r²SCAN": -1, "PBEsol": 0}}, "VASP's_error_in_b_in_HSE06_percent": 3}}, "¹¹⁵In": {"I": "9/2", "γ/2π_MHz/T": 9.386, "Q_barn": 0.77, "natural_abundance_percent": 95.71, "tests_on_radicals": {"with s-like spin": {"all_electron_a_in_HSE06_MHz": 3007, "VASP's_error_percent": {"HSE06": -3, "r²SCAN": 0, "PBEsol": 1}}, "with pure p spin": {"all_electron_a_in_HSE06_MHz": -489, "VASP's_error_percent": {"HSE06": -3, "r²SCAN": 2, "PBEsol": -2}}, "VASP's_error_in_b_in_HSE06_percent": 0}}}, "about_the_shells": "No symmetry was imposed on the runs. The approximate point group has those of the crystal's operations that keep the nearby atoms within 0.07 Å (0.2 Å in a flexible network, if its bonds match), and the main spins and their couplings within 15%, in HSE06 or on a mesh if one was run. Spins and tensors are averaged over it, since the supercell and its k-point often have less symmetry than the defect. Where they split like nuclei by more than that, the group found is too low. A shell is the nuclei of one element that lie about as far from the defect's middle and whose principal values match within about 5% of the largest, by symmetry or by chance. Its values are their mean, and its place, neighbours and axis are those of one of them. Only the defect's own atoms, those with the most spin and the most strongly coupled are given, and none that lies nearly as close to the defect's image in the next cell. The values are for one frozen structure, whose spin can be gathered on fewer atoms than ESR finds. A real centre that hops or tunnels between like distortions shows their average, and one on another of the host's sites may differ.", "approximate_point_group": "C1", "shells": [{"nucleus": "²⁷Al", "count": 1, "role": "the defect's own", "place_Å": "0.84 0.48 -1.26", "from_the_nearest_atom_with_the_most_spin_Å": 4.08, "neighbours": "5 O at 1.81 to 1.98 Å", "spin_on_each_atom": {"HSE06": 0.0, "DD-PBE0": 0.0, "r²SCAN": 0.0, "PBEsol": 0.0}, "isotropic_a_MHz": {"HSE06": -0.15, "DD-PBE0": -0.16, "r²SCAN": -0.21, "PBEsol": -0.28}, "axial_b_MHz": {"HSE06": 0.25, "DD-PBE0": 0.25, "r²SCAN": 0.23, "PBEsol": 0.19}, "principal_values_in_HSE06_MHz": [-0.44, -0.37, 0.35], "axis_of_b_in_HSE06": "0.85 0.01 -0.52", "quadrupole_coupling_eQVzz/h_MHz": {"HSE06": 3.5, "DD-PBE0": 3.5, "r²SCAN": 3.36, "PBEsol": 3.12}, "η_in_HSE06": 0.26}, {"nucleus": "¹⁷O", "count": 1, "role": "the one with the most spin in HSE06", "place_Å": "-2.60 0.43 0.93", "neighbours": "1 Ga at 1.90 Å and 1 Zn at 2.00 Å", "spin_on_each_atom": {"HSE06": 0.837, "DD-PBE0": 0.838, "r²SCAN": 0.732, "PBEsol": 0.573}, "spin_in_its_sphere_in_HSE06": {"s": 0.012, "p": 0.676}, "isotropic_a_MHz": {"HSE06": -46.1, "DD-PBE0": -45.4, "r²SCAN": -88.5, "PBEsol": -21.2}, "core's_part_of_a_in_HSE06_MHz": 108, "axial_b_MHz": {"HSE06": -125, "DD-PBE0": -126, "r²SCAN": -111, "PBEsol": -84.8}, "principal_values_in_HSE06_MHz": [-297, 79.6, 78.7], "axis_of_b_in_HSE06": "0.55 -0.26 0.80", "quadrupole_coupling_eQVzz/h_MHz": {"HSE06": -13.5, "DD-PBE0": -13.5, "r²SCAN": -11.2, "PBEsol": -7.52}, "η_in_HSE06": 0.37}, {"nucleus": "⁶⁹Ga", "count": 1, "place_Å": "-4.20 -0.55 1.22", "from_the_nearest_atom_with_the_most_spin_Å": 1.9, "neighbours": "5 O at 1.87 to 2.17 Å", "spin_on_each_atom": {"HSE06": -0.009, "DD-PBE0": -0.009, "r²SCAN": -0.009, "PBEsol": -0.006}, "spin_in_its_sphere_in_HSE06": {"s": -0.006, "p": -0.01, "d": 0.002}, "isotropic_a_MHz": {"HSE06": -99.1, "DD-PBE0": -98.3, "r²SCAN": -99.5, "PBEsol": -84.6}, "axial_b_MHz": {"HSE06": -1.25, "DD-PBE0": -1.25, "r²SCAN": -1.36, "PBEsol": -1.31}, "principal_values_in_HSE06_MHz": [-102, -98.7, -97.0], "axis_of_b_in_HSE06": "-0.60 -0.03 0.80", "quadrupole_coupling_eQVzz/h_MHz": {"HSE06": -11.6, "DD-PBE0": -11.6, "r²SCAN": -10.2, "PBEsol": -8.81}, "η_in_HSE06": 0.65}, {"nucleus": "⁶⁹Ga", "count": 1, "place_Å": "-2.42 0.44 -1.42", "from_the_nearest_atom_with_the_most_spin_Å": 2.36, "neighbours": "4 O at 1.87 to 1.88 Å", "spin_on_each_atom": {"HSE06": -0.006, "DD-PBE0": -0.006, "r²SCAN": -0.007, "PBEsol": -0.004}, "spin_in_its_sphere_in_HSE06": {"s": -0.004, "p": -0.006, "d": 0.002}, "isotropic_a_MHz": {"HSE06": -69.3, "DD-PBE0": -69.1, "r²SCAN": -67.8, "PBEsol": -47.1}, "axial_b_MHz": {"HSE06": 1.22, "DD-PBE0": 1.23, "r²SCAN": 1.09, "PBEsol": 0.72}, "principal_values_in_HSE06_MHz": [-71.4, -69.6, -66.8], "axis_of_b_in_HSE06": "0.68 -0.01 0.73", "quadrupole_coupling_eQVzz/h_MHz": {"HSE06": -10.9, "DD-PBE0": -10.9, "r²SCAN": -10.1, "PBEsol": -9.27}, "η_in_HSE06": 0.58}, {"nucleus": "¹⁷O", "count": 1, "place_Å": "-4.01 -0.41 -0.94", "from_the_nearest_atom_with_the_most_spin_Å": 2.49, "neighbours": "2 Ga at 1.87 to 2.17 Å and 2 Zn at 2.04 Å", "spin_on_each_atom": {"HSE06": 0.096, "DD-PBE0": 0.096, "r²SCAN": 0.112, "PBEsol": 0.117}, "spin_in_its_sphere_in_HSE06": {"s": 0.003, "p": 0.087}, "isotropic_a_MHz": {"HSE06": -15.8, "DD-PBE0": -15.7, "r²SCAN": -16.8, "PBEsol": -5.68}, "core's_part_of_a_in_HSE06_MHz": 14.5, "axial_b_MHz": {"HSE06": -17.3, "DD-PBE0": -17.2, "r²SCAN": -19.6, "PBEsol": -19.4}, "principal_values_in_HSE06_MHz": [-50.3, 1.64, 1.38], "axis_of_b_in_HSE06": "0.49 0.43 0.76", "quadrupole_coupling_eQVzz/h_MHz": {"HSE06": -3.22, "DD-PBE0": -3.23, "r²SCAN": -3.08, "PBEsol": -2.94}, "η_in_HSE06": 0.31}, {"nucleus": "¹⁷O", "count": 1, "place_Å": "-0.81 -0.43 3.30", "from_the_nearest_atom_with_the_most_spin_Å": 3.1, "neighbours": "3 In at 2.10 Å", "spin_on_each_atom": {"HSE06": 0.03, "DD-PBE0": 0.03, "r²SCAN": 0.069, "PBEsol": 0.118}, "spin_in_its_sphere_in_HSE06": {"s": 0.001, "p": 0.028}, "isotropic_a_MHz": {"HSE06": -7.83, "DD-PBE0": -7.82, "r²SCAN": -14.1, "PBEsol": -10.3}, "core's_part_of_a_in_HSE06_MHz": 4.5, "axial_b_MHz": {"HSE06": -5.49, "DD-PBE0": -5.39, "r²SCAN": -11.3, "PBEsol": -17.8}, "principal_values_in_HSE06_MHz": [-18.8, -2.44, -2.24], "axis_of_b_in_HSE06": "0.49 -0.27 0.83", "quadrupole_coupling_eQVzz/h_MHz": {"HSE06": 3.34, "DD-PBE0": 3.36, "r²SCAN": 2.7, "PBEsol": 1.9}, "η_in_HSE06": 0.19}, {"nucleus": "⁶⁷Zn", "count": 1, "place_Å": "-2.45 2.40 1.28", "from_the_nearest_atom_with_the_most_spin_Å": 2.0, "neighbours": "4 O at 1.97 to 2.00 Å", "spin_on_each_atom": {"HSE06": 0.001, "DD-PBE0": 0.001, "r²SCAN": 0.005, "PBEsol": 0.007}, "spin_in_its_sphere_in_HSE06": {"s": -0.004, "p": -0.006, "d": 0.009}, "isotropic_a_MHz": {"HSE06": -15.3, "DD-PBE0": -15.2, "r²SCAN": -15.8, "PBEsol": -13.9}, "axial_b_MHz": {"HSE06": -1.06, "DD-PBE0": -1.07, "r²SCAN": -1.5, "PBEsol": -1.5}, "principal_values_in_HSE06_MHz": [-17.4, -14.4, -14.1], "axis_of_b_in_HSE06": "0.71 0.14 -0.69", "quadrupole_coupling_eQVzz/h_MHz": {"HSE06": 8.35, "DD-PBE0": 8.39, "r²SCAN": 7.8, "PBEsol": 6.66}, "η_in_HSE06": 0.37}, {"nucleus": "¹¹⁵In", "count": 1, "place_Å": "-0.84 -2.35 4.17", "from_the_nearest_atom_with_the_most_spin_Å": 4.62, "neighbours": "6 O at 2.10 to 2.28 Å", "spin_on_each_atom": {"HSE06": 0.0, "DD-PBE0": 0.0, "r²SCAN": 0.0, "PBEsol": 0.0}, "spin_in_its_sphere_in_HSE06": {"s": -0.001}, "isotropic_a_MHz": {"HSE06": -15.0, "DD-PBE0": -14.5, "r²SCAN": -33.3, "PBEsol": -45.9}, "axial_b_MHz": {"HSE06": 0.42, "DD-PBE0": 0.42, "r²SCAN": 0.77, "PBEsol": 1.29}, "principal_values_in_HSE06_MHz": [-15.5, -15.4, -14.2], "axis_of_b_in_HSE06": "-0.02 0.93 -0.38", "quadrupole_coupling_eQVzz/h_MHz": {"HSE06": 221, "DD-PBE0": 221, "r²SCAN": 209, "PBEsol": 210}, "η_in_HSE06": 0.72}], "agreement_between_methods": {"about": "Each is against HSE06. The overlap is 1 − Σ|s − s′|/Σ(|s| + |s′|) over all atoms, and is 1 where their spins are the same. The counts and the mean are over the shells above that have a principal value of 5 MHz or more in HSE06, and the mean is of the changes' sizes, in the principal value whose axis lies nearest to that of HSE06's largest. DD-PBE0 has nearly HSE06's share of exact exchange in this host, so their agreement is little test.", "DD-PBE0": {"overlap_of_the_atoms'_spins": 1.0, "shells_with_the_same_sign_of_a": "7 of 7", "same_strongest_shell": true, "mean_change_in_the_largest_principal_value_percent": 1}, "r²SCAN": {"overlap_of_the_atoms'_spins": 0.9, "shells_with_the_same_sign_of_a": "7 of 7", "same_strongest_shell": true, "mean_change_in_the_largest_principal_value_percent": 35}, "PBEsol": {"overlap_of_the_atoms'_spins": 0.74, "shells_with_the_same_sign_of_a": "7 of 7", "same_strongest_shell": true, "mean_change_in_the_largest_principal_value_percent": 64}}, "host_crystal": {"space_group": "P2/m", "primitive_cell_Å": ["6.6346 0.0248 0.0275", "-1.6479 2.8543 0.0000", "1.6985 0.9806 8.6074"], "supercell_matrix": [[-2, -3, 1], [0, 3, -1], [-1, -3, -1]], "nearest_image_Å": 13.2}, "run_times": ["a rough start in PBEsol or PBEsol+U, an HSE06 relaxation, and the couplings in HSE06 and then in the three other methods, in VASP (167 atoms): 8,084 s on 32 vCPUs (AMD EPYC)."]}